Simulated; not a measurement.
{"formula": "Ni3ZnGa3", "space_group": "R-3m", "property": "relaxed structure and formation energy", "method": {"name": "r²SCAN", "program": "dft", "known_error": "On alloys and other crystals with few anions or none in our tests, it missed measured formation enthalpies by 0.05 eV per atom and volumes by 1.5% on average. Its competing phases and elements may have used any of our builds. Put on one zero, their energies agreed within 0.13 meV per atom in nine of ten, but about one magnetic run in fifty ended in another state."}, "notes": ["A learned potential took the relaxation's first steps, and DFT finished it. No distortion of lower symmetry was looked for, except any that an order of spins or orbitals brings, so the crystal may be unstable against one.", "The hull is built from a list of measured and predicted phases of these elements, in the same method. Most of those were relaxed by a learned potential and then loosely by DFT, which in a few left the potential's cell as it was.", "In our tests the cohesive energies of 22 transition metals missed by 0.4 eV per atom on average, and a compound carries its elements' errors in proportion.", "The states at the Fermi level are averaged over about 0.1 eV.", "The formation energy is relative to ferromagnetic fcc Ni, hcp Zn and α-Ga."], "structure": {"cell": {"a": 8.063, "c": 4.893}, "sites": [["Ni", "9d", 0.5, 0, 0.5], ["Zn", "3a", 0, 0, 0], ["Ga", "9e", 0.5, 0, 0]], "relaxed_in": "r²SCAN", "before_relaxation": {"source": "a calculated one from the Alexandria database", "space_group": "R-3m", "cell": {"a": 8.183, "c": 4.948}, "sites": [["Ni", "9d", 0.5, 0, 0.5], ["Zn", "3a", 0, 0, 0], ["Ga", "9e", 0.5, 0, 0]]}}, "values": {"formation_energy_eV_per_atom": -0.309, "energy_above_hull_meV_per_atom": 84, "cohesive_energy_eV_per_atom": 3.73, "band_gap_eV": 0.0, "states_at_fermi_level_per_eV_per_atom": 0.49, "unenhanced_sommerfeld_coefficient_mJ_per_K2_per_mol_of_atoms": 1.15, "density_g_per_cm3": 8.15, "volume_Å3_per_atom": 13.12, "magnetic_order": "none", "dimensions_of_bonding": 3, "is_polar": false, "nearest_neighbours_Å": {"Ni–Ga": 2.45, "Ni–Zn": 2.47}, "neighbours": {"Ni": "6 Ga (2 at 2.45 and 4 at 2.47 Å), 2 Zn at 2.47 Å and 4 Ni at 2.84 Å [distorted cuboctahedron]", "Zn": "6 Ni at 2.47 Å and 6 Ga at 2.84 Å", "Ga": "6 Ni (2 at 2.45 and 4 at 2.47 Å), 4 Ga at 2.84 Å and 2 Zn at 2.84 Å"}, "lowest_mixture_of_other_formulas": [{"formula": "Ni2Ga3", "space_group": "P-3m1", "share_of_atoms": 0.671, "formation_energy_eV_per_atom": -0.426, "structure_is_from": "the Materials Project"}, {"formula": "Ni6Zn5Ga", "space_group": "P2/m", "share_of_atoms": 0.313, "formation_energy_eV_per_atom": -0.286, "structure_is_from": "Alexandria"}, {"formula": "Ni16Zn53", "space_group": "Cmce", "share_of_atoms": 0.016, "formation_energy_eV_per_atom": -0.201, "structure_is_from": "the Materials Project"}], "energy_above_that_mixture_meV_per_atom": 70}, "measured": ["Measured on Ga3Ni3Zn (Ga4Ni3 type, Ia-3d): density 8.01 g/cm³ (X-ray diffraction).", "Measured on ZnGa3Ni3 (Ia-3d): volume 13.33 Å³/atom (diffraction)."], "notes_on_the_results": {"notes": ["The crystal lies 84 meV per atom above another structure of this formula, one from the Materials Project in space group Ia-3d. That structure has a formation energy of −0.393 eV per atom and 12.9 Å³ per atom, and is listed with 56 atoms in its primitive cell. On its own mesh of k-points, that structure's gap is zero in r²SCAN. The Materials Project or the COD lists a sample in that space group.", "No lower state came from starting with parallel or opposed spins."]}, "run_times": {"relaxation_and_ground_state": ["The learned potential PET-OMat, first guess at the structure, which DFT may not use (7 atoms): 8 s on 4 vCPUs (AMD EPYC).", "r²SCAN single point, 10 runs: from 11 s (7 atoms, 432 k-points, light settings) to 47 s (7 atoms, 7×7×7 k-mesh, spin-polarised, light settings) on 4 vCPUs (Intel Xeon), summing to 4.1 min.", "r²SCAN single point, 3 runs (14 atoms, spin-polarised, light settings): from 13 s (196 k-points) to 21 s (216 k-points) on 16 vCPUs (Intel Xeon), summing to 53 s.", "r²SCAN relaxation (7 atoms, 8×8×8 k-mesh, 6 steps): 24 s on 4 vCPUs (Intel Xeon).", "r²SCAN single point with band energies (7 atoms, 8×8×8 k-mesh, bands at 245 k-points): 54 s on 4 vCPUs (Intel Xeon).", "Together these used 36 vCPU-minutes."]}}